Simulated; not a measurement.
{"formula": "Zn2In3Ga9", "space_group": "Immm", "property": "plasma frequency and Fermi velocity", "method": {"name": "r²SCAN", "program": "The DFT code and BoltzTraP2 26.3.1", "known_error": "In our tests on 28 metals, its plasma frequencies missed the measured ones by 13% in the median and were mostly too high, most of all in the magnets Fe and FeSn, at 1.7 and 2.6 times the measured."}, "notes": ["BoltzTraP2 interpolated the bands from 6538 irreducible k-points. The sums over the Fermi surface are at 300 K, without spin–orbit coupling. The plasma frequency is Drude's, unscreened. All electrons are taken to have one mean free path λ, which isn't calculated. Correlations that make electrons heavier are left out."], "structure": {"cell": {"a": 4.193, "b": 10.497, "c": 12.352}, "sites": [["Zn", "4g", 0, 0.2944, 0], ["In", "2b", 0, 0.5, 0.5], ["In", "4j", 0.5, 0, 0.3189], ["Ga", "2c", 0.5, 0.5, 0], ["Ga", "8l", 0, 0.123, 0.1608], ["Ga", "8l", 0, 0.2162, 0.36]], "relaxed_in": "r²SCAN", "starting_structure": "a calculated one from the Alexandria database"}, "values": {"plasma_frequency_eV": 6.66, "rms_fermi_velocity_1e5_m_per_s": 9.98, "resistivity_times_mean_free_path_1e-16_ohm_m2": 11.8, "lowest_plasma_frequency_eV": 6.14, "highest_plasma_frequency_eV": 7.52, "resistivity_times_mean_free_path_along_best_axis_1e-16_ohm_m2": 9.88, "resistivity_times_mean_free_path_along_worst_axis_1e-16_ohm_m2": 13.3}, "ground_state": {"method": "r²SCAN", "program": "dft", "energy_above_hull_meV_per_atom": 75, "magnetic_order": "none"}, "notes_on_the_results": {"notes": ["The plasma frequency is 7.52 eV along a, 6.23 along c and 6.14 along b, with a root mean square of 6.66. On their own k-mesh, these sums have 0.33 states per eV and atom at the Fermi level.", "The resistivity times λ is 9.88 × 10⁻¹⁶ Ω m² along a, 13.0 along c and 13.3 along b, with a harmonic mean of 11.8."]}, "run_times": {"this_property": ["r²SCAN single point with band energies, 15 runs (14 atoms, 160 k-points): from 12 s (bands at 60 k-points) to 93 s (bands at 901 k-points) on 16 vCPUs, summing to 12 min.", "BoltzTraP2, band interpolation and Boltzmann transport, 5 runs (14 atoms): from 14 s (9 bands, 60 irreducible k-points) to 45 s (10 bands, 2,392 irreducible k-points) on 4 vCPUs (AMD EPYC), summing to 2.0 min.", "BoltzTraP2, band interpolation and Boltzmann transport (14 atoms, 10 bands, 6,538 irreducible k-points): 2.3 min on 32 vCPUs (Intel Xeon).", "Together these used 4.4 vCPU-hours."]}}